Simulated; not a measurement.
{"material": "NbAu₂ on diamond(110)", "family": "contacts to diamond", "design": {"semiconductor": "diamond", "face": "(110)", "contact": "NbAu2", "termination": null}, "name": "NbAu₂ on diamond(110)", "semiconductor": "diamond", "semiconductor_face": "(110)", "contact": "NbAu2", "contact_structure": "relaxed from COD 1510446", "contact_space_group": "P6/mmm", "spin": "none, so any magnetic order is left out", "terminating_element": null, "segregated_element": null, "method": "Periodic cells of alternating semiconductor and contact, each with two interfaces and its own orientation of the contact, which takes the strain. The learned potential PET-MAD chose each cell's endings and arrangement. Our DFT code then relaxed all but the semiconductor's middle in r²SCAN (PAW, 480 eV). A barrier joins r²SCAN's Fermi level to the bulk's HSE06 band edges through the electrostatic potential in that middle, with spin–orbit coupling in the valence edge. It and the interface energy are means of the cell's two interfaces. The interface energy is against the bulk semiconductor and the strained contact, whose strain energy is the learned potential's, at the chemical potentials given, which are in the middle of any range that is left free, and against the pure element for any added atoms. That with no reservoir has each cell at the potentials that favour it least, of those that the two crystals allow. A relaxation has settled once its forces are under 0.12 eV/Å and the next step promises under 0.03 eV, or once they are under 0.35 eV/Å and two steps have gained under 0.03 eV.", "check_against_measurements": {"summary": "This method failed its comparison with measurements on such contacts. Against published hole barriers of 38 contacts on bare or terminated diamond, it was 0.62 eV off (root mean square), and 0.31 eV too high on average. The difference between two contacts or terminations was 0.66 eV off, which ties with the 0.67 eV of predicting none. Compounds and interface energies are unchecked. That comparison came before terminated faces were made to keep their order, and a rerun of most of those cases was no better. The calculated gap is 5.30 eV, against a measured 5.47 (as quoted by Baumann and Nemanich, Journal of Applied Physics 83, 2072, 1998). So these values are this method's, and aren't known to be a real contact's.", "properties": {}}, "notes": ["with one cell, the barrier is that of the arrangement found, and another search could give a different one", "every interface is clean and at 0 K; the search lets the outer 3 to 4 Å of each crystal mix, which for a reactive metal can take up most or all of the contact, as that may be only 11 Å thick", "the search is short and can miss the lowest arrangement, and the barriers have no image lowering or band bending", "the k-mesh is shifted to leave out the zone's centre, so states at a band's very edge aren't sampled; a negative barrier means that the Fermi level lies in the band, and its size is rough", "VASP supplied the band edges' small steps from the k-mesh to the true extrema, and the spin–orbit shift"], "electron_barrier_eV": 4.17, "hole_barrier_eV": 1.13, "hse06_band_gap_eV": 5.3, "interface_energy_J_per_m2": 3.85, "interface_energy_with_no_reservoir_J_per_m2": 3.98, "values_are": "means over the cells", "cells_without_a_result": 0, "barrier_standard_error_eV": 0.14, "barrier_standard_error_is": "from the 0.14 eV by which such a contact's cells usually scatter", "chemical_potentials_against_the_elements_eV": {"C": 0.0, "Nb": -0.25, "Au": -0.13}, "cells": [{"contact_face": "(11-21)", "contact_strains_percent": [-1.1, -6.5], "area_angstrom2": 53.8, "formula": "C144Au27Nb17", "electron_barrier_eV": 4.17, "hole_barrier_eV": 1.13, "interface_energy_J_per_m2": 3.85, "rough_electron_barriers_at_the_semiconductors_upper_and_lower_faces_from_the_field_in_its_middle_eV": [4.1, 4.24], "k_mesh": [4, 4, 1], "largest_force_eV_per_angstrom": 0.241, "relaxation_settled": true, "thickest_mixed_layer_angstrom": 0.0, "contact_atoms": 44, "contact_atoms_over_3.6_angstrom_from_the_semiconductors": 29, "structure_from_the_learned_potential": {"lattice_angstrom": [[0.0, 7.121, 0.0], [-7.553, 0.0, 0.0], [1.278, 2.16, 30.594]], "species": ["Nb", "Nb", "Au", "Au", "Au", "Au", "Au", "Au", "Au", "Nb", "Nb", "Nb", "Nb", "C", "C", "C", "C", "C", "C", "C", "C", "C", "C", "C", "C", "C", "C", "C", "C", "C", "C", "C", "C", "C", "C", "C", "C", "C", "C", "C", "C", "C", "C", "C", "C", "C", "C", "C", "C", "C", "C", "C", "C", "C", "C", "C", "C", "C", "C", "C", "C", "C", "C", "C", "C", "C", "C", "C", "C", "C", "C", "C", "C", "C", "C", "C", "C", "C", "C", "C", "C", "C", "C", "C", "C", "C", "C", "C", "C", "C", "C", "C", "C", "C", "C", "C", "C", "C", "C", "C", "C", "C", "C", "C", "C", "C", "C", "C", "C", "C", "C", "C", "C", "C", "C", "C", "C", "C", "C", "C", "C", "C", "C", "C", "C", "C", "C", "C", "C", "C", "C", "C", "C", "C", "C", "C", "C", "C", "C", "C", "C", "C", "C", "C", "C", "C", "C", "C", "C", "C", "C", "C", "C", "C", "C", "C", "C", "Nb", "Nb", "Nb", "Nb", "Au", "Au", "Au", "Au", "Nb", "Au", "Au", "Au", "Au", "Nb", "Nb", "Au", "Au", "Au", "Au", "Nb", "Nb", "Au", "Au", "Au", "Au", "Nb", "Nb", "Au", "Au", "Au", "Au"], "cartesian_positions_angstrom": [[-3.086, 3.963, -12.369], [-6.958, 0.293, -11.997], [-5.999, 3.129, -11.226], [-1.129, 2.229, -11.03], [-2.001, 6.444, -11.178], [-4.756, 6.284, -10.557], [-3.592, 2.84, -10.036], [-7.484, 6.758, -9.211], [-7.522, 3.289, -8.905], [-2.336, 4.888, -8.709], [-5.198, 4.62, -8.561], [-5.253, 1.186, -8.642], [-2.343, 0.962, -8.591], [-5.045, 6.25, -6.94], [-2.51, 2.645, -6.923], [-2.513, 6.25, -6.93], [-5.039, 2.675, -6.925], [-3.776, 5.382, -6.913], [-3.776, 1.805, -6.911], [0.004, 6.149, -6.939], [-7.555, 2.591, -6.889], [-6.279, 5.367, -6.864], [-1.273, 5.369, -6.884], [-1.279, 1.792, -6.875], [-6.278, 1.797, -6.856], [-0.002, 0.006, -5.711], [-5.024, 3.579, -5.675], [-2.522, 3.569, -5.69], [-7.558, 3.563, -5.683], [-3.768, 4.454, -5.669], [-5.038, 0.006, -5.667], [-6.294, 4.439, -5.654], [-1.265, 4.437, -5.676], [-3.789, 0.882, -5.666], [-2.527, 0.016, -5.668], [-1.261, 0.874, -5.655], [-6.294, 0.877, -5.658], [-5.038, 6.217, -4.403], [-5.033, 2.672, -4.408], [-7.559, 6.229, -4.417], [-3.771, 5.342, -4.407], [-6.29, 1.774, -4.402], [-1.266, 1.778, -4.405], [-2.53, 2.664, -4.407], [-6.305, 5.334, -4.405], [-1.257, 5.33, -4.411], [-2.512, 6.227, -4.408], [-3.785, 1.774, -4.412], [-7.554, 2.658, -4.402], [0.0, 0.0, -3.147], [-1.259, 4.451, -3.147], [0.0, 3.561, -3.147], [-1.259, 0.89, -3.147], [-5.036, 0.0, -3.147], [-6.294, 4.451, -3.147], [-5.036, 3.561, -3.147], [-6.294, 0.89, -3.147], [-2.518, 0.0, -3.147], [-3.777, 4.451, -3.147], [-2.518, 3.561, -3.147], [-3.777, 0.89, -3.147], [-6.294, 1.78, -1.888], [0.0, 6.231, -1.888], [-6.294, 5.341, -1.888], [0.0, 2.67, -1.888], [-3.777, 1.78, -1.888], [-5.036, 6.231, -1.888], [-3.777, 5.341, -1.888], [-5.036, 2.67, -1.888], [-1.259, 1.78, -1.888], [-2.518, 6.231, -1.888], [-1.259, 5.341, -1.888], [-2.518, 2.67, -1.888], [-5.036, 3.561, -0.629], [-6.294, 0.89, -0.629], [-5.036, 0.0, -0.629], [-6.294, 4.451, -0.629], [-2.518, 3.561, -0.629], [-3.777, 0.89, -0.629], [-2.518, 0.0, -0.629], [-3.777, 4.451, -0.629], [0.0, 3.561, -0.629], [-1.259, 0.89, -0.629], [0.0, 0.0, -0.629], [-1.259, 4.451, -0.629], [-3.777, 5.341, 0.629], [-5.036, 2.67, 0.629], [-3.777, 1.78, 0.629], [-5.036, 6.231, 0.629], [-1.259, 5.341, 0.629], [-2.518, 2.67, 0.629], [-1.259, 1.78, 0.629], [-2.518, 6.231, 0.629], [-6.294, 5.341, 0.629], [-7.553, 2.67, 0.629], [-6.294, 1.78, 0.629], [-7.553, 6.231, 0.629], [-2.518, 0.0, 1.888], [-3.777, 4.451, 1.888], [-2.518, 3.561, 1.888], [-3.777, 0.89, 1.888], [0.0, 0.0, 1.888], [-1.259, 4.451, 1.888], [0.0, 3.561, 1.888], [-1.259, 0.89, 1.888], [-5.036, 0.0, 1.888], [-6.294, 4.451, 1.888], [-5.036, 3.561, 1.888], [-6.294, 0.89, 1.888], [-1.259, 1.78, 3.147], [-2.518, 6.231, 3.147], [-1.259, 5.341, 3.147], [-2.518, 2.67, 3.147], [-6.294, 1.78, 3.147], [-7.553, 6.231, 3.147], [-6.294, 5.341, 3.147], [-7.553, 2.67, 3.147], [-3.777, 1.78, 3.147], [-5.036, 6.231, 3.147], [-3.777, 5.341, 3.147], [-5.036, 2.67, 3.147], [0.004, -0.008, 4.407], [-7.555, 3.554, 4.404], [-6.294, 0.887, 4.417], [-2.516, 3.554, 4.403], [-1.258, 4.44, 4.405], [-5.037, 0.002, 4.411], [-2.522, 7.119, 4.395], [-5.03, 3.565, 4.404], [-3.772, 4.452, 4.415], [-1.256, 0.88, 4.401], [-3.781, 0.892, 4.41], [-6.291, 4.448, 4.412], [-2.52, 6.222, 5.649], [-2.519, 2.663, 5.654], [-7.552, 2.654, 5.659], [-0.002, 6.221, 5.663], [-6.287, 1.796, 5.687], [-5.038, 6.241, 5.678], [-3.784, 5.362, 5.677], [-5.037, 2.683, 5.676], [-3.781, 1.806, 5.678], [-6.293, 5.358, 5.685], [-1.26, 1.782, 5.68], [-1.259, 5.35, 5.696], [-2.534, 0.012, 6.853], [-2.522, 3.597, 6.865], [0.001, 3.586, 6.872], [-7.541, 0.017, 6.869], [-1.26, 0.799, 6.889], [-1.258, 4.362, 6.885], [-5.028, 0.053, 6.925], [-5.04, 3.602, 6.924], [-3.764, 0.905, 6.936], [-6.31, 0.9, 6.953], [-6.314, 4.458, 6.952], [-3.767, 4.479, 6.952], [-3.58, 2.894, 8.594], [-3.573, 6.425, 8.601], [-6.511, 2.945, 8.653], [-6.48, 6.411, 8.617], [-1.333, 1.534, 8.898], [-1.145, 4.923, 9.608], [-5.033, 1.127, 10.201], [-4.847, 4.505, 10.268], [-0.32, 0.272, 10.976], [-2.266, 2.613, 11.341], [-2.946, 6.659, 11.288], [-6.912, 2.934, 11.528], [-5.682, 6.2, 12.139], [-4.592, 1.688, 12.873], [-0.786, 5.195, 12.541], [-3.417, 4.464, 13.126], [-7.226, 0.892, 13.577], [-6.002, 4.01, 13.991], [-2.339, 0.342, 13.868], [-4.919, 6.748, 14.761], [-1.134, 3.136, 14.312], [-3.652, 2.472, 15.342], [-7.637, 5.82, 15.347], [-6.27, 1.859, 15.969], [-2.774, 5.248, 15.801], [-5.357, 4.541, 16.737], [-1.433, 1.015, 16.467], [-4.051, 0.317, 17.383], [-8.084, 3.61, 17.067], [-6.74, -0.292, 17.858], [-3.088, 3.266, 18.027]]}, "structure_relaxed_in_r2scan": {"lattice_angstrom": [[0.0, 7.121, 0.0], [-7.553, 0.0, 0.0], [1.373, 2.207, 30.5]], "species": ["Nb", "Nb", "Au", "Au", "Au", "Au", "Au", "Au", "Au", "Nb", "Nb", "Nb", "Nb", "C", "C", "C", "C", "C", "C", "C", "C", "C", "C", "C", "C", "C", "C", "C", "C", "C", "C", "C", "C", "C", "C", "C", "C", "C", "C", "C", "C", "C", "C", "C", "C", "C", "C", "C", "C", "C", "C", "C", "C", "C", "C", "C", "C", "C", "C", "C", "C", "C", "C", "C", "C", "C", "C", "C", "C", "C", "C", "C", "C", "C", "C", "C", "C", "C", "C", "C", "C", "C", "C", "C", "C", "C", "C", "C", "C", "C", "C", "C", "C", "C", "C", "C", "C", "C", "C", "C", "C", "C", "C", "C", "C", "C", "C", "C", "C", "C", "C", "C", "C", "C", "C", "C", "C", "C", "C", "C", "C", "C", "C", "C", "C", "C", "C", "C", "C", "C", "C", "C", "C", "C", "C", "C", "C", "C", "C", "C", "C", "C", "C", "C", "C", "C", "C", "C", "C", "C", "C", "C", "C", "C", "C", "C", "C", "Nb", "Nb", "Nb", "Nb", "Au", "Au", "Au", "Au", "Nb", "Au", "Au", "Au", "Au", "Nb", "Nb", "Au", "Au", "Au", "Au", "Nb", "Nb", "Au", "Au", "Au", "Au", "Nb", "Nb", "Au", "Au", "Au", "Au"], "cartesian_positions_angstrom": [[-3.022, 3.941, -12.407], [-6.951, 0.21, -12.06], [-6.088, 3.051, -11.238], [-1.2, 2.02, -10.928], [-1.993, 6.316, -11.106], [-4.756, 6.254, -10.64], [-3.675, 2.818, -10.066], [-7.496, 6.721, -9.195], [-7.502, 3.257, -8.926], [-2.366, 4.754, -8.63], [-5.24, 4.722, -8.545], [-5.195, 1.058, -8.578], [-2.351, 0.945, -8.569], [-5.039, 6.254, -6.943], [-2.51, 2.685, -6.948], [-2.51, 6.239, -6.954], [-5.04, 2.68, -6.941], [-3.772, 5.368, -6.897], [-3.777, 1.808, -6.911], [-0.001, 6.153, -6.95], [-7.552, 2.588, -6.902], [-6.29, 5.366, -6.833], [-1.27, 5.36, -6.865], [-1.278, 1.798, -6.879], [-6.274, 1.798, -6.858], [-0.004, 0.006, -5.713], [-5.025, 3.576, -5.671], [-2.522, 3.571, -5.671], [-7.554, 3.566, -5.694], [-3.772, 4.455, -5.666], [-5.031, 0.012, -5.666], [-6.286, 4.438, -5.651], [-1.266, 4.438, -5.668], [-3.776, 0.894, -5.671], [-2.521, 0.016, -5.672], [-1.263, 0.882, -5.665], [-6.291, 0.875, -5.663], [-5.03, 6.228, -4.407], [-5.035, 2.668, -4.412], [-7.55, 6.229, -4.421], [-3.77, 5.344, -4.401], [-6.298, 1.775, -4.402], [-1.261, 1.777, -4.402], [-2.524, 2.665, -4.408], [-6.293, 5.338, -4.398], [-1.252, 5.339, -4.405], [-2.513, 6.228, -4.411], [-3.78, 1.777, -4.403], [-7.557, 2.664, -4.414], [0.0, 0.0, -3.147], [-1.259, 4.451, -3.147], [0.0, 3.561, -3.147], [-1.259, 0.89, -3.147], [-5.036, 0.0, -3.147], [-6.294, 4.451, -3.147], [-5.036, 3.561, -3.147], [-6.294, 0.89, -3.147], [-2.518, 0.0, -3.147], [-3.777, 4.451, -3.147], [-2.518, 3.561, -3.147], [-3.777, 0.89, -3.147], [-6.294, 1.78, -1.888], [0.0, 6.231, -1.888], [-6.294, 5.341, -1.888], [0.0, 2.67, -1.888], [-3.777, 1.78, -1.888], [-5.036, 6.231, -1.888], [-3.777, 5.341, -1.888], [-5.036, 2.67, -1.888], [-1.259, 1.78, -1.888], [-2.518, 6.231, -1.888], [-1.259, 5.341, -1.888], [-2.518, 2.67, -1.888], [-5.036, 3.561, -0.629], [-6.294, 0.89, -0.629], [-5.036, 0.0, -0.629], [-6.294, 4.451, -0.629], [-2.518, 3.561, -0.629], [-3.777, 0.89, -0.629], [-2.518, 0.0, -0.629], [-3.777, 4.451, -0.629], [0.0, 3.561, -0.629], [-1.259, 0.89, -0.629], [0.0, 0.0, -0.629], [-1.259, 4.451, -0.629], [-3.777, 5.341, 0.629], [-5.036, 2.67, 0.629], [-3.777, 1.78, 0.629], [-5.036, 6.231, 0.629], [-1.259, 5.341, 0.629], [-2.518, 2.67, 0.629], [-1.259, 1.78, 0.629], [-2.518, 6.231, 0.629], [-6.294, 5.341, 0.629], [-7.553, 2.67, 0.629], [-6.294, 1.78, 0.629], [-7.553, 6.231, 0.629], [-2.518, 0.0, 1.888], [-3.777, 4.451, 1.888], [-2.518, 3.561, 1.888], [-3.777, 0.89, 1.888], [0.0, 0.0, 1.888], [-1.259, 4.451, 1.888], [0.0, 3.561, 1.888], [-1.259, 0.89, 1.888], [-5.036, 0.0, 1.888], [-6.294, 4.451, 1.888], [-5.036, 3.561, 1.888], [-6.294, 0.89, 1.888], [-1.259, 1.78, 3.147], [-2.518, 6.231, 3.147], [-1.259, 5.341, 3.147], [-2.518, 2.67, 3.147], [-6.294, 1.78, 3.147], [-7.553, 6.231, 3.147], [-6.294, 5.341, 3.147], [-7.553, 2.67, 3.147], [-3.777, 1.78, 3.147], [-5.036, 6.231, 3.147], [-3.777, 5.341, 3.147], [-5.036, 2.67, 3.147], [-0.0, -0.006, 4.403], [-7.553, 3.557, 4.403], [-6.295, 0.889, 4.418], [-2.514, 3.558, 4.398], [-1.256, 4.444, 4.413], [-5.038, 0.0, 4.408], [-2.518, 7.118, 4.393], [-5.035, 3.561, 4.404], [-3.778, 4.448, 4.411], [-1.258, 0.884, 4.408], [-3.779, 0.89, 4.411], [-6.292, 4.449, 4.418], [-2.52, 6.217, 5.646], [-2.515, 2.666, 5.656], [-7.556, 2.663, 5.666], [0.001, 6.223, 5.669], [-6.294, 1.798, 5.682], [-5.033, 6.237, 5.684], [-3.778, 5.353, 5.67], [-5.035, 2.675, 5.676], [-3.774, 1.8, 5.67], [-6.295, 5.36, 5.686], [-1.258, 1.785, 5.682], [-1.26, 5.346, 5.702], [-2.514, 0.009, 6.83], [-2.514, 3.595, 6.848], [-0.014, 3.582, 6.872], [-7.549, 0.017, 6.87], [-1.26, 0.808, 6.894], [-1.265, 4.386, 6.93], [-5.02, 0.047, 6.92], [-5.042, 3.592, 6.913], [-3.758, 0.903, 6.942], [-6.3, 0.909, 6.968], [-6.317, 4.453, 6.958], [-3.767, 4.477, 6.957], [-3.59, 2.884, 8.54], [-3.526, 6.459, 8.565], [-6.493, 2.958, 8.612], [-6.48, 6.455, 8.602], [-1.331, 1.617, 8.843], [-1.18, 4.928, 9.534], [-4.996, 1.178, 10.191], [-4.825, 4.457, 10.28], [-0.338, 0.262, 10.854], [-2.29, 2.655, 11.29], [-2.973, 6.687, 11.261], [-6.962, 2.886, 11.475], [-5.725, 6.197, 12.032], [-4.673, 1.666, 12.908], [-0.818, 5.193, 12.492], [-3.429, 4.438, 13.108], [-7.262, 0.761, 13.526], [-6.024, 4.068, 13.872], [-2.342, 0.337, 13.834], [-4.891, 6.702, 14.633], [-1.09, 3.13, 14.217], [-3.582, 2.453, 15.352], [-7.633, 5.765, 15.321], [-6.229, 1.904, 15.758], [-2.759, 5.217, 15.744], [-5.359, 4.494, 16.667], [-1.349, 1.005, 16.431], [-3.982, 0.245, 17.263], [-8.018, 3.576, 17.009], [-6.629, -0.243, 17.721], [-3.007, 3.378, 17.977]]}}], "notes_on_the_results": {"notes": ["the search could add or remove atoms at the chemical potentials given, as if from a reservoir, and the interface energy includes what that gained; had the two crystals been their only source, with pure elements left over, the same cells would give 3.98 J/m², or less if those elements reacted in turn"]}, "run_times": ["structure search with the learned potential PET-MAD (188 atoms): 1,223 s on 16 vCPUs (AMD EPYC).", "r²SCAN relaxation in our DFT code (188 atoms): 403 s on 16 vCPUs (AMD EPYC).", "r²SCAN single point in our DFT code (188 atoms): 556 s on 16 vCPUs (AMD EPYC)."]}